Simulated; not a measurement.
{"film": "amorphous In–Ga–Zn oxide (In:Ga:Zn = 3:1:2)", "defect": "an oxygen vacancy", "series": "Oxygen vacancies in amorphous In–Ga–Zn oxide (In:Ga:Zn = 3:1:2), from site to site", "method": "Plane-wave PAW DFT in our DFT code, at the one k-point (¼, ¼, ¼) and at the film's own fixed lattice. r²SCAN found the structures, with the middle of a smooth cutoff at 330 eV in the searches and then at 540 eV. HSE06, DD-PBE0 and HISS are single points at those structures, at 510 eV. DD-PBE0 has 1/ε∞ = 0.26 of exact exchange, by the film's calculated ε∞, and HISS is a double range-separated hybrid. An even number of electrons was relaxed without spin, and then tested for a lower magnetic state in r²SCAN, but in the hybrids only at saddles with a narrow gap. \"HSE06, relaxed\" is no single point, but has each structure converged again in HSE06. At each charge DFT relaxed starting structures about the site, and for a full shell that stayed there a learned potential proposed more. The lowest form at the site was taken, which needn't be the lowest in the cell. Where hops were searched, it then settled, step by step, into any lower minimum that it reaches with its electrons kept, either over less than 0.2 eV or, if that minimum is no hop away, by a way no higher than its lowest hop. Values are for the settled form unless they say otherwise. A vacancy lies at that O site of the perfect film which is left over when all O are matched to those by the least movement, so it can move while trapped electrons stay on some of the same metals. An ionised one often settles at another site, and its main level then includes that move. Annealing, which wasn't done, would let an ionised one find lower sites and the glass close up further about it, and so raise its levels. A formation energy has the Fermi level at the conduction edge, counts O from ½O₂ and H from ½H₂ at rest, and has Kumagai and Oba's correction for a charge's images. A level (q/q′) is the Fermi level at which those charges tie. Levels are counted from the same method's conduction edge in the perfect cell, with its atoms at rest, so a negative one is in the gap and a positive one in the band. That edge is at Γ, from a 2×2×2 mesh. Electrons that spread over more than a quarter of the atoms are the band's, and give no value. Atoms' shares and charges, lengths and harmonic wavenumbers are r²SCAN's. A free energy adds the ideal gas and three modes for each atom that comes or goes, and no other change in the film's vibrations or edges. To see whether the glass itself had relaxed, each full shell's form was undone, with any missing O put back in the best of up to 25 holes. A form one hop away wasn't, and may include such a gain. It's the end of one of the lowest few hops, and others may end lower. In, Ga and Zn count as bonded to O within 2.65, 2.35 and 2.5 Å, and to H within 2.45, 2.2 and 2.25. A bond to O is broken or made if it passes that by 0.15 Å on both sides. Coordinates are in Å from the O, the vacant site, the H or the middle of two H.", "film's_making": "The film is modelled by 7 cubic, periodic and stoichiometric cells of 168 atoms, with no surface and no hydrogen of their own. A learned potential cooled each from a melt, at 10 K/ps from 1,900 to 700 K, at no pressure. 1 more of this film's cells was dropped for beginning to crystallise. r²SCAN relaxed the cells to zero pressure, though a cube keeps a shear stress of about 1 GPa, and aged them: it put a vacancy (neutral, and +2) or a proton at each O, or a hydride beside each metal atom, relaxed, undid that and relaxed again, and kept any form that was over 0.04 eV lower with no O–O or metal–metal bond. A wider search can still find lower ones. A sputtered or ALD film isn't made so, and its structure may differ.", "known_errors": "At 34 sites r²SCAN's search was repeated with twice the effort and another seed. Of their 60 forms, 49 kept their energy within 0.05 eV. Seven came out lower, by up to 0.4 eV (about 30% of r²SCAN's gap), and four higher, by up to 0.75. Forms in five compositions were relaxed again in cells eight times as large, in r²SCAN at the lower cutoff and with no new search. Some bare vacancies then gave their electrons to the band, and fell by 0.4 to 1.5 eV (30% of r²SCAN's gap or more), so the small cell can hold forms that a film wouldn't. They were all three neutral ones whose filled level lay within 0.3 eV of the conduction edge, three of 13 from there to 0.7, and seven of nine at +1 within 0.6, but none of 13 deeper forms. With electrons kept at the defect, 39 levels moved by 0.05 eV (root mean square; 4% of that gap), and 81 formation energies by 0.06, but 20 others, in which more than five atoms move over 0.5 Å, by 0.18 (15%). At the same structures, 16 r²SCAN levels differed in VASP by 0.04 eV, and 40 formation energies by 0.07 (root mean squares; 3 and 5% of the gap). From each method's conduction edge, 29 levels lay on average 0.57 eV higher in r²SCAN than in the RPA with G₀W₀'s edge, and 0.40 higher in HSE06 (19 and 14% of G₀W₀'s gap). DD-PBE0's and HISS's differed from the RPA's by 2 and 5% of it (root mean squares), though their gaps are 17% wider. Where the ionised vacancy barely stays at its site, how far it settles depends on the search. ", "lab_check": "We found no measured thermodynamic level or formation energy of this defect in an amorphous film, so those and their trends with composition are unchecked. In crystalline ZnO, each method makes the vacancy deep, with no stable +1 charge, as is observed. Its filled level's depth there was 32% (1.0 eV) less than its absorption peak's energy in HSE06, which misses our bar of 0.8 eV, and 9 to 11% less in DD-PBE0 and HISS. With no bar set, 53 neutral vacancies' filled levels in amorphous InGaZnO₄ were compared with the mean optical depths of states in two sorts of transistor, which were put down to vacancies only by comparison with DFT. On average HSE06's were 17 and 31% too shallow, DD-PBE0's 36 and 13% too deep, and HISS's within 15%. HSE06's gap of amorphous InGaZnO₄ is 21% under measured ones, and DD-PBE0's and HISS's are 8 to 9% over.", "cell": {"atoms": "In36 Ga12 Zn24 O96", "side_Å": 13.04, "film's_density_g/cm³": 6.19}, "site": "cell 3, site 135 (In2Ga), an O that was chosen at random, apart from its cell's others", "that_O_in_the_perfect_film": {"its_metals_(and_how_many_O_each_has)": "Ga at 1.80 Å (4 O), In at 2.07 Å (5 O), In at 2.24 Å (6 O)", "Bader_charge_e": -1.29, "electron's_potential_energy_over_the_mean_at_O_eV": 0.03, "atoms_within_3.5_Å_xyz": "O 0.00 0.00 0.00; Ga 0.58 -1.68 0.26; In 0.74 1.67 0.96; In -1.47 0.94 -1.40; O -0.33 2.57 -0.71; O 2.42 -1.60 0.15; O -2.78 0.89 0.42; O -0.19 -2.86 -0.97; O 0.42 -2.21 2.03; O -1.89 -0.93 -2.24; O 1.92 0.33 2.45; Ga -2.03 -2.46 -1.21; Zn 0.50 -0.80 3.36"}, "cell's_gap_eV": {"r²SCAN": 1.14, "HSE06": 2.22, "DD-PBE0": 3.0, "HISS": 3.11, "HSE06, relaxed": 2.29}, "calculated_static_permittivity_in_the_correction": 13.9, "charges": [{"charge": "+2", "starting_structures": "20, of which 2 went to another place or bonding", "film's_change": {"furthest_move": "O by 0.83 Å", "move_over_0.5_Å": "3 O and 1 Ga", "bonds_broken": "2 In–O and 3 Zn–O", "bonds_made": "1 Ga–O"}, "atoms_within_3.5_Å_xyz": "O 0.09 1.93 -0.77; In 0.89 1.81 1.12; In -1.54 0.93 -1.58; O -2.42 0.52 0.34; Ga 0.78 -2.45 0.31; O 2.28 -1.40 0.00; O -0.25 -2.81 -1.14; O 0.34 -2.22 2.05; O 1.84 0.38 2.40; O -1.91 -0.93 -2.36; Zn 0.40 -0.79 3.33; Ga -2.07 -2.43 -1.31", "formation_energy_eV": {"r²SCAN": 2.76, "HSE06": 2.81, "DD-PBE0": 3.51, "HISS": 3.62, "HSE06, relaxed": 2.89}, "of_which_the_images'_correction_in_r²SCAN_eV": 0.29, "a_lower_form_one_hop_away": {"hop": "the vacancy moves", "barrier_in_r²SCAN_eV": 0.41, "formation_energy_eV": {"r²SCAN": 1.88, "HSE06": 1.9, "DD-PBE0": 2.6, "HISS": 2.75, "HSE06, relaxed": 1.98}}}, {"charge": "+1", "starting_structures": "3, of which 2 gave electrons to the conduction band", "trapped_electrons": {"of_the_highest_filled_level": "Ga with 3 O has 28% (and gains 0.47 e), In with 4 O has 10% (and gains 0.19 e)", "closest_of_those_metals": "Ga–In at 3.38 Å, against 3.43 in the perfect film"}, "film's_change": {"furthest_move": "O by 0.64 Å", "move_over_0.5_Å": "2 O", "bonds_broken": "1 In–O and 1 Zn–O"}, "trapped_electrons'_Kohn–Sham_level_eV": {"r²SCAN": -0.73, "HSE06": -1.27, "DD-PBE0": -2.0, "HISS": -1.84, "HSE06, relaxed": -1.21}, "formation_energy_eV": {"r²SCAN": 3.82, "HSE06": 3.85, "DD-PBE0": 4.22, "HISS": 4.55, "HSE06, relaxed": 3.87}, "of_which_the_images'_correction_in_r²SCAN_eV": 0.09}, {"charge": "0", "starting_structures": "26, of which 3 gave electrons to the conduction band", "trapped_electrons": {"of_the_highest_filled_level": "Ga with 3 O has 19% (and gains 0.64 e), In with 4 O has 14% (and gains 0.51 e)", "closest_of_those_metals": "Ga–In at 2.84 Å, against 3.43 in the perfect film"}, "film's_change": {"furthest_move": "O by 0.46 Å"}, "atoms_within_3.5_Å_xyz": "Ga 0.57 -1.35 0.35; In 0.67 1.44 0.87; In -1.57 0.98 -1.61; O -0.24 2.35 -0.84; O -2.49 0.56 0.33; O -0.13 -2.66 -0.91; O 2.43 -1.59 0.24; O 0.36 -2.14 2.04; O -1.89 -0.94 -2.27; O 2.05 0.25 2.64; Ga -1.99 -2.44 -1.17", "trapped_electrons'_Kohn–Sham_level_eV": {"r²SCAN": -0.9, "HSE06": -1.55, "DD-PBE0": -2.29, "HISS": -2.14, "HSE06, relaxed": -1.62}, "formation_energy_eV": {"r²SCAN": 3.38, "HSE06": 3.16, "DD-PBE0": 3.19, "HISS": 3.55, "HSE06, relaxed": 3.16}}], "level_(+2/0)_from_the_conduction_edge_eV": {"r²SCAN": 0.31, "HSE06": 0.17, "DD-PBE0": -0.16, "HISS": -0.04, "HSE06, relaxed": 0.13}, "that_level_with_the_lower_forms_one_hop_away_eV": {"r²SCAN": 0.75, "HSE06": 0.63, "DD-PBE0": 0.29, "HISS": 0.4, "HSE06, relaxed": 0.59}, "stable_charge_at_the_conduction_edge,_before_any_hop": {"r²SCAN": "+2", "HSE06": "+2", "DD-PBE0": "0", "HISS": "0", "HSE06, relaxed": "+2"}, "those_methods_agree_on_it": false, "levels_with_every_charge_at_the_chosen_site_eV": {"(+2/+1)": {"r²SCAN": 1.06, "HSE06": 1.03, "DD-PBE0": 0.71, "HISS": 0.93, "HSE06, relaxed": 0.98}, "(+1/0)": {"r²SCAN": -0.44, "HSE06": -0.69, "DD-PBE0": -1.03, "HISS": -1.0, "HSE06, relaxed": -0.72}}, "correlation_energy_U_there,_the_second_electron's_level_less_the_first's_eV": {"r²SCAN": -1.49, "HSE06": -1.72, "DD-PBE0": -1.75, "HISS": -1.93, "HSE06, relaxed": -1.7}, "notes": ["In DD-PBE0 and HISS, the other charge is the stable one after that hop."], "note_on_the_runs": "A run of rough relaxations has up to four, with the time of all and the steps of the longest.", "run_times": ["rough r²SCAN relaxations of a search, in our DFT code, 25 runs (167 to 168 atoms): 52 to 554 s each on 8 vCPUs (AMD EPYC).", "relaxations with a learned potential, and not DFT, 2 runs (167 atoms): 5 s each on one shared H100.", "r²SCAN relaxation and single point, in our DFT code, 4 runs (167 to 168 atoms): 245 to 342 s each on 8 vCPUs (AMD EPYC).", "single points in HSE06, DD-PBE0, HISS, with the search for lower states, in our DFT code, 4 runs (167 to 168 atoms): 40 to 102 s each on one H200.", "HSE06 relaxation and single point, in our DFT code, 4 runs (167 to 168 atoms): 24 to 53 s each on one H200.", "the molecule O₂ in each method, in our DFT code (2 atoms): 46 s on one H200.", "r²SCAN force constants by finite differences, in our DFT code (168 atoms): 254 s on 8 vCPUs (AMD EPYC).", "single points in r²SCAN, HSE06, DD-PBE0, HISS, with the search for lower states, in our DFT code (168 atoms): 130 s on one H200.", "single points in HSE06, with the search for lower states, in our DFT code (168 atoms): 42 s on one H200."]}